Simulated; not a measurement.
{"formula": "Sr2MgSi2O7", "space_group": "P-42_1m", "property": "electric field gradients and quadrupole couplings", "method": {"name": "r²SCAN", "program": "dft", "known_error": "In our tests on 74 crystals, 83 quadrupole couplings of various elements lay typically 10% from the measured ones, and within 25% four times in five, though small ones can be far off."}, "notes": ["The gradients are for atoms at rest. Vzz is the tensor's principal value of largest size. A coupling is the size of eQVzz/h, for the isotope's tabulated quadrupole moment Q (Stone, IAEA, INDC(NDS)-0833, 2021). A site's number counts its element's sites in the structure's order.", "The remaining notes are on the crystal's structure and ground state.", "The gap in r²SCAN is typically 20 to 30% too narrow, by our tests."], "caution": "The crystal's structure or ground state is in some doubt; see the notes after the results.", "structure": {"cell": {"a": 8.013, "c": 5.163}, "sites": [["Sr", "4e", 0.1654, 0.6654, 0.4922], ["Mg", "2a", 0, 0, 0], ["Si", "4e", 0.3612, 0.8612, 0.0561], ["O", "2c", 0, 0.5, 0.837], ["O", "4e", 0.3601, 0.8601, 0.7454], ["O", "8f", 0.0794, 0.1899, 0.8019]], "relaxed_in": "r²SCAN", "starting_structure": "a measured one from the Crystallography Open Database"}, "values": {"sites": {"Sr": {"Vzz_1e21_V_per_m2": -5.57, "asymmetry": 0.0, "isotope": "87Sr", "quadrupole_coupling_size_MHz": 41.1, "highest_NQR_line_MHz": 6.85}, "Mg": {"Vzz_1e21_V_per_m2": 1.38, "asymmetry": 0.0, "Vzz_axis": "along c", "isotope": "25Mg", "quadrupole_coupling_size_MHz": 6.64, "highest_NQR_line_MHz": 1.99}, "Si": {"Vzz_1e21_V_per_m2": 3.65, "asymmetry": 0.69}, "O1": {"Vzz_1e21_V_per_m2": 6.69, "asymmetry": 0.33, "isotope": "17O", "quadrupole_coupling_size_MHz": 4.14, "highest_NQR_line_MHz": 1.22}, "O2": {"Vzz_1e21_V_per_m2": 3.83, "asymmetry": 0.05, "isotope": "17O", "quadrupole_coupling_size_MHz": 2.37, "highest_NQR_line_MHz": 0.711}, "O3": {"Vzz_1e21_V_per_m2": 4.4, "asymmetry": 0.15, "isotope": "17O", "quadrupole_coupling_size_MHz": 2.73, "highest_NQR_line_MHz": 0.814}}}, "ground_state": {"method": "r²SCAN", "program": "dft", "energy_above_hull_meV_per_atom": 0, "magnetic_order": "none"}, "notes_on_the_results": {"notes": ["The remaining notes are on the crystal's structure and ground state.", "Learned potentials relaxed some other structures of this formula and put them higher, and DFT didn't calculate them, so one may still be lower."]}, "run_times": {"this_property": ["r²SCAN single point with electric field gradients (24 atoms, 175 k-points): 39 s on 4 vCPUs (Intel Xeon)."]}}